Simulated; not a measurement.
{"formula": "La7Ag3", "space_group": "P6_3mc", "property": "a calculation that gave no result", "of": {"calculation": "a calculation of field gradients", "settings": {"element": "La", "spin_orbit": false}}, "method": {"name": "a calculation of field gradients, for the crystal as relaxed in r²SCAN", "program": "dft"}, "notes": ["The remaining notes are on the crystal's structure and ground state.", "r²SCAN can give a metal moments that are too large, or that the real one lacks, and can choose the wrong order."], "structure": {"cell": {"a": 10.624, "c": 6.737}, "sites": [["La", "2b", "1/3", "2/3", 0], ["La", "6c", 0.126, 0.874, 0.1569], ["La", "6c", 0.4617, 0.5383, 0.4327], ["Ag", "6c", 0.1935, 0.8065, 0.7179]], "relaxed_in": "r²SCAN", "starting_structure": "a calculated one from the Alexandria database"}, "ground_state": {"method": "r²SCAN", "program": "dft", "energy_above_hull_meV_per_atom": 6, "magnetic_order": "antiferromagnetic"}, "notes_on_the_results": {"notes": ["The electrons settled in another state when they were calculated again."]}, "run_times": {"this_calculation": ["r²SCAN single point with electric field gradients, 3 runs (20 atoms, spin-polarised): from 5.7 min (200 k-points) to 20 min (360 k-points) on 16 vCPUs (Intel Xeon), summing to 34 min."]}}